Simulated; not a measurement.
{"formula": "Y2Ni3CuP4", "space_group": "P-4m2", "property": "plasma frequency and Fermi velocity", "method": {"name": "r²SCAN", "program": "The DFT code and BoltzTraP2 26.3.1", "known_error": "In our tests on 28 metals, its plasma frequencies missed the measured ones by 13% in the median and were mostly too high, most of all in the magnets Fe and FeSn, at 1.7 and 2.6 times the measured."}, "notes": ["BoltzTraP2 interpolated the bands from 2176 irreducible k-points. The sums over the Fermi surface are at 300 K, without spin–orbit coupling. The plasma frequency is Drude's, unscreened. All electrons are taken to have one mean free path λ, which isn't calculated. Correlations that make electrons heavier are left out."], "structure": {"cell": {"a": 3.985, "c": 9.099}, "sites": [["Y", "2g", 0, 0.5, 0.2544], ["Ni", "1a", 0, 0, 0], ["Ni", "2g", 0, 0.5, 0.6141], ["Cu", "1b", 0.5, 0.5, 0], ["P", "1c", 0.5, 0.5, 0.5], ["P", "1d", 0, 0, 0.5], ["P", "2g", 0, 0.5, 0.8638]], "relaxed_in": "r²SCAN", "starting_structure": "a calculated one from the Alexandria database"}, "values": {"plasma_frequency_eV": 3.56, "rms_fermi_velocity_1e5_m_per_s": 4.88, "resistivity_times_mean_free_path_1e-16_ohm_m2": 20.2, "lowest_plasma_frequency_eV": 2.96, "highest_plasma_frequency_eV": 3.83, "resistivity_times_mean_free_path_along_best_axis_1e-16_ohm_m2": 17.5, "resistivity_times_mean_free_path_along_worst_axis_1e-16_ohm_m2": 29.5}, "ground_state": {"method": "r²SCAN", "program": "dft", "energy_above_hull_meV_per_atom": 36, "magnetic_order": "none"}, "notes_on_the_results": {"notes": ["The plasma frequency is 3.83 eV in the ab plane and 2.96 along c, with a root mean square of 3.56. On their own k-mesh, these sums have 0.29 states per eV and atom at the Fermi level.", "The resistivity times λ is 17.5 × 10⁻¹⁶ Ω m² in the ab plane and 29.5 along c, with a harmonic mean of 20.2."]}, "run_times": {"this_property": ["r²SCAN single point with band energies (10 atoms, 294 k-points, bands at 60 k-points): 23 s on 4 vCPUs (AMD EPYC).", "r²SCAN single point with band energies, 9 runs (10 atoms, 294 k-points): from 12 s (bands at 147 k-points) to 32 s (bands at 1,088 k-points) on 16 vCPUs, summing to 3.3 min.", "BoltzTraP2, band interpolation and Boltzmann transport, 5 runs (10 atoms, 6 bands): from 4 s (60 irreducible k-points) to 47 s (2,176 irreducible k-points) on 4 vCPUs (AMD EPYC), summing to 71 s.", "Together these used 59 vCPU-minutes."]}}